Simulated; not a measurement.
{"formula": "HfTi6Mn2", "space_group": "C2/m", "property": "optical response and colour of a metal", "method": {"name": "r²SCAN", "program": "dft", "known_error": "In our tests on 21 metals, its reflectance near 633 nm missed the measured one by 4 percentage points in the median, but by 19 to 28 in copper, TiN and AuAl₂, and in an earlier test by 38 in VN."}, "notes": ["The spectrum is that of independent particles, without local fields or spin–orbit coupling. The free electrons' damping isn't calculated, but taken as 0.1 eV. The transitions between bands are smeared by 0.1 eV, and their lifetimes, which would smooth peaks and dips, are left out.", "A reflectance is a flat surface's at normal incidence, and the colour is that of its mirror reflection in daylight. They and ε are means over polarisations. The film is free-standing and has that mean ε, and the sunlight is AM1.5G. The sphere is far smaller than the wavelength, and a value for a range is a mean over photon energy.", "The lowest plasmon is taken as the first energy at which ε₁ rises through zero with an ε₂ under 2, or under 5 if that zero is sharp. The strongest peak of energy loss can lie far higher. Over 8 eV ε₁ often grazes zero, so the plasmon can be many eV wide, and another zero could have counted. Its energy hasn't been tested against measurement."], "structure": {"cell": {"a": 10.237, "b": 3.063, "c": 9.7, "beta": 108.93}, "sites": [["Hf", "2a", 0, 0, 0], ["Ti", "4i", 0.0209, 0, 0.3224], ["Ti", "4i", 0.3079, 0, 0.1288], ["Ti", "4i", 0.3212, 0, 0.4249], ["Mn", "4i", 0.3333, 0, 0.7723]], "relaxed_in": "r²SCAN", "starting_structure": "a calculated one from the Alexandria database"}, "values": {"unscreened_plasma_energy_of_free_electrons_eV": 2.99, "least_unscreened_plasma_energy_over_polarisations_eV": 1.96, "polarisation_of_plasmon_and_onset": "in the direction in which the crystal conducts best", "lowest_plasmon_eV": 9.46, "interband_onset_eV": null, "reflectance_percent": {"450 nm": 59, "550 nm": 56, "633 nm": 55, "650 nm": 55}, "permittivity_at_633_nm": {"ε1": 9.0, "ε2": 28}, "interband_ε2": {"0.5 eV": 72, "0.75 eV": 39, "1 eV": 32, "1.25 eV": 29, "1.5 eV": 26, "2 eV": 28, "3 eV": 22, "5 eV": 8.9}, "colour_CIELAB": {"L*": 80, "a*": 1, "b*": -3, "C*": 3}, "sunlight_absorbed_by_an_opaque_piece_percent": 43, "daylight_through_a_10_nm_film_percent": 16, "width_of_hyperbolic_range_eV": 0.0, "absorption_of_a_small_sphere_in_water_um2_per_um3": {"400 to 700 nm": 9.5, "700 to 1350 nm": 4.3}, "mean_interband_ε2_from_800_to_2500_nm": 36}, "ground_state": {"method": "r²SCAN", "program": "dft", "energy_above_hull_meV_per_atom": 18, "magnetic_order": "none"}, "notes_on_the_results": {"notes": ["The free electrons' plasma energy is 2.99 eV (3.8 along b, 2.9 at 8° from a and 2.0 nearly perpendicular to the ab plane). The plasmon is given for light polarised in the direction in which the crystal conducts best. That polarisation's ε₁ first rises through zero at 0.85 eV, but with an ε₂ of 28 that is too damped to count as a plasmon. The lowest zero that is sharp, or has little loss, is the plasmon at 9.46 eV.", "For light polarised in the direction in which the crystal conducts best, the ε₂ of the transitions between bands is already over 1 at 0.3 eV, the lowest energy that is looked at, so no onset is given. A clear window, in which it stays under 1 just above the plasmon, is looked for only where the plasmon lies under 5 eV.", "At 633 nm, depending on the polarisation, the reflectance runs from 54 to 57%, a contrast of 3 points.", "The absorption of a small sphere of it in water has no strong, clear peak between 0.5 and 5 eV, but rises to 52 μm² per μm³ by 5 eV. The sphere's plasmon needs ε₁ near −3.5 and a small ε₂.", "From 0.3 eV, the lowest energy that is looked at, to 0.57 eV, ε₁ is negative for one polarisation and positive for another, and that is the widest of several such stretches. But to count as hyperbolic it has to be larger in size than ε₂ in both, and no such range is 0.05 eV wide. Within that stretch it comes nearest at 0.30 eV, where ε is −114 + 122i along b and 56 + 142i at 4° from c."]}, "run_times": {"this_property": ["r²SCAN single point with independent-particle optics (9 atoms, 480 k-points, 240-point k-mesh for the optics, 155 bands, k·p interpolation between the k-points): 44 s on 16 vCPUs (AMD EPYC)."]}}